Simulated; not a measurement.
{"material": "amorphous Si₆₉Y₃₁ oxide", "family": "silicate glasses and oxynitrides", "design": {"base": "Si", "second": "Y", "second_percent": 31, "third": null, "third_percent": 0, "fourth": null, "fourth_percent": 0, "nitrogen": 0}, "nominal_atomic_percent": {"O": 64.85, "Si": 24.25, "Y": 10.9}, "method": "The learned potential PET-MAD-S 1.6 cooled 6 melts of about 99 atoms (starting temperature 3700 to 4300 K) at 82 to 95 K/ps, with its pressure corrected to DFT's, to 45% of their starting temperature, and then to 300 K in a few ps. r²SCAN+rVV10 then relaxed each glass's atoms and volume at 0 K. Springs kept the hot anions from pairing. So fast a quench leaves more disorder than a real glass has, and the composition may really crystallise or unmix. VASP then calculated the cells in r²SCAN+rVV10 at one k-point, without spin. A cell counts as relaxed if no force is over 0.15 eV/Å. A learned potential proposes how the ions follow a strain or a field, and directions in which it slides are pinned. That can leave one cell's modulus a fifth too high. The moduli are Voigt's averages, an upper bound. Neighbours are counted within 1.32 times the cation's usual distance to its three nearest anions, and their means are over the cations. The mean bond length averages each kind of bond's median. The formation energy is from the elements' crystals and molecules, whose runs had their own cutoff and k-meshes, with no correction. The electrons' responses are plain r²SCAN's. The spectrum is of independent electrons on a finer mesh, with the empty bands raised by HSE06's shift. Tauc's line is fitted where α is 30,000 to 200,000 per cm, and no gap is given where it ends well below the cells' lowest transitions. The index is at 633 nm, from ε∞ in a finite field, with that spectrum's dispersion.", "check_against_measurements": {"summary": "Against measurements on dense films and bulk glasses of oxides and oxynitrides, this method's mean error, and its root-mean-square error in a change, were: density 1% low and 5% (45 cases); Young's modulus 18% low and 21% (29 cases); index 1% high and 3% (34 cases); dielectric constant κ 3% low and 37% (76 cases); Tauc gap 13% low and 23% (31 cases, and 1 with no value). Over amorphous materials of all sorts, they were 1% high and 2% for 50 bond lengths, and 1% high and 13% for 53 coordination numbers. No formation energy or thermal conductivity was compared.", "properties": {"density": {"bar": "met", "least_change_taken_as_resolved": "12%"}, "Young's modulus": {"bar": "missed, with an error in a change of 21% (23% among films), against a bar of 11% and 64% for predicting no change", "least_change_taken_as_resolved": "26%"}, "refractive index": {"bar": "missed, with an error in a change of 4.1% among films, against a bar of 3.5% and 19% for predicting no change", "least_change_taken_as_resolved": "7%"}, "dielectric constant κ": {"bar": "missed, with an error in a change of 37% (45% among films), against a bar of 15% and 90% for predicting no change", "least_change_taken_as_resolved": "57%"}, "Tauc gap": {"bar": "missed, with an error in a change of 23%, against a bar of 9% and 39% for predicting no change", "least_change_taken_as_resolved": "26%"}, "mean bond length": {"bar": "missed, with an error in a change of 2.7% among films, against a bar of 2% and 22% for predicting no change", "least_change_taken_as_resolved": "4%"}, "mean coordination number": {"bar": "missed, with an error in a change of 13% (15% among films), against a bar of 10% and 69% for predicting no change", "least_change_taken_as_resolved": "17%"}}}, "density_g_per_cm3": {"mean": 3.194, "standard_error": 0.062, "cells": 6}, "youngs_modulus_gpa": {"mean": 77.811, "standard_error": 3.838, "cells": 6}, "refractive_index": {"mean": 1.645, "standard_error": 0.015, "cells": 4}, "static_dielectric_constant": {"mean": 7.81, "standard_error": 0.168, "cells": 4}, "tauc_gap_ev": {"mean": 6.625, "standard_error": 0.04, "cells": 4}, "mean_coordination": {"mean": 4.692, "standard_error": 0.034, "cells": 6}, "mean_bond_length_angstrom": {"mean": 1.901, "standard_error": 0.008, "cells": 6}, "formation_energy_ev_per_atom": {"mean": -3.228, "standard_error": 0.01, "cells": 6}, "reuss_lower_bound_on_youngs_modulus_gpa": 68.993, "neighbours": {"O": {"Si": {"number": 1.503, "median_distance_angstrom": 1.624}, "Y": {"number": 1.039, "median_distance_angstrom": 2.301}}, "Si": {"O": {"number": 4.007, "median_distance_angstrom": 1.624}}, "Y": {"O": {"number": 6.234, "median_distance_angstrom": 2.301}}}, "spectrum": {"note": "Near and below the gap it includes the defect states that so fast a quench leaves.", "photon_energy_ev": [5.6, 6.1, 6.6, 7.1, 7.6, 8.1, 8.6, 9.1, 9.6], "epsilon_2": [0.001, 0.006, 0.034, 0.147, 0.427, 0.968, 1.535, 1.974, 2.241]}, "notes_on_the_results": {"remarks": ["HSE06's highest filled and lowest empty levels at Γ, which may be a defect's, lie 5.71, 5.84, 5.99, 5.40 eV apart in the cells. It puts the six levels on each side of the gap 1.18 eV further apart, on average, than r²SCAN does.", "Tauc's line is fitted to the cells' mean r²SCAN spectrum of independent electrons, raised by that much, where α is 30,000 to 200,000 cm⁻¹. α first reaches 10,000 cm⁻¹ at 6.75 eV and 100,000 cm⁻¹ at 7.70 eV.", "The cells' own indices are 1.629, 1.671, 1.611, 1.667, and those cells' mean density is 3.256 g/cm³."]}, "run_times": ["melt and quench on the learned potential PET-MAD-S 1.6 (with VASP's single points, to correct its pressure), 6 runs (97 to 102 atoms): 4,780 to 7,473 s each on 4 vCPUs (AMD EPYC, Intel Xeon).", "r²SCAN+rVV10 relaxation in VASP, 6 runs (97 to 102 atoms): 351 to 2,126 s each on 16 vCPUs (AMD EPYC, Intel Xeon).", "r²SCAN response to a field in VASP, 4 runs (97 to 102 atoms): 1,488 to 2,009 s each on 16 vCPUs (AMD EPYC).", "r²SCAN+rVV10 force constants in VASP, 4 runs (97 to 102 atoms): 476 to 731 s each on 16 vCPUs (AMD EPYC).", "r²SCAN+rVV10 elastic constants in VASP, 6 runs (97 to 102 atoms): 883 to 1,351 s each on 16 vCPUs (AMD EPYC).", "HSE06 levels in VASP, 4 runs (97 to 102 atoms): 215 to 435 s each on 16 vCPUs (AMD EPYC).", "r²SCAN optical spectrum in VASP, 4 runs (97 to 102 atoms): 464 to 1,280 s each on 16 vCPUs (AMD EPYC).", "r²SCAN response to a field in VASP (again, by damped steps, as the Born charges had missed their sum rule), 2 runs (102 atoms): 2,403 to 3,397 s each on 16 vCPUs (AMD EPYC)."]}